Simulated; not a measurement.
{"formula": "ZnSiO3", "space_group": "R-3", "property": "shifts of the vibrations at Γ with pressure", "method": {"name": "harmonic modes at Γ, from force constants by perturbation theory in r²SCAN, in cells with 2% less and more volume, with the shape and atoms relaxed", "program": "The DFT code, with our own scripts for the modes and their slopes", "known_error": "In our tests on 14 insulators without moments, half of 62 measured slopes, all under 10 cm⁻¹ per GPa, were met within 0.4, and nine in ten within 1.1."}, "notes": ["A Grüneisen parameter is −d ln ν/d ln V, and a slope is that times the frequency over the bulk modulus, both at zero pressure and 0 K.", "In our tests, two codes' Grüneisen parameters differed by up to 0.15 for lines above 170 cm⁻¹, and mostly by up to 0.4 for those from 90 to 150, and none under 90 was compared. For a line near 90 cm⁻¹ that pressure softens fast, they were −5.9 and −4.4.", "Polar modes are taken at their transverse frequencies.", "The remaining notes are on the crystal's structure and ground state.", "The gap in r²SCAN is typically 20 to 30% too narrow, by our tests."], "structure": {"cell": {"a": 4.748, "c": 13.774}, "sites": [["Zn", "6c", 0, 0, 0.132], ["Si", "6c", 0, 0, 0.3397], ["O", "18f", 0.0091, 0.3816, 0.9281]], "relaxed_in": "r²SCAN", "starting_structure": "a calculated one from the Open Quantum Materials Database"}, "values": {"highest_mode_slope_cm-1_per_GPa": 3.8, "highest_mode_gruneisen_parameter": 1.0, "least_gruneisen_parameter_of_modes_from_50_cm-1": 0.68, "modes": [{"frequency_cm-1": 147, "symmetry": "Ag", "allowed_in": "Raman", "gruneisen_parameter": 3.0, "slope_cm-1_per_GPa": 2.1, "kinetic_energy_and_motion": "Zn 98%"}, {"frequency_cm-1": 191, "symmetry": "Au", "allowed_in": "infrared", "gruneisen_parameter": 4.15, "slope_cm-1_per_GPa": 3.8, "kinetic_energy_and_motion": "Zn 49%, O 46%"}, {"frequency_cm-1": 199, "symmetry": "Eg", "allowed_in": "Raman", "gruneisen_parameter": 1.71, "slope_cm-1_per_GPa": 1.6, "kinetic_energy_and_motion": "Zn 93%"}, {"frequency_cm-1": 233, "symmetry": "Eu", "allowed_in": "infrared", "gruneisen_parameter": 1.58, "slope_cm-1_per_GPa": 1.8, "kinetic_energy_and_motion": "Zn 51%, O 32%, Si 17%"}, {"frequency_cm-1": 348, "symmetry": "Eg", "allowed_in": "Raman", "gruneisen_parameter": 0.8, "slope_cm-1_per_GPa": 1.3, "kinetic_energy_and_motion": "O 95%"}, {"frequency_cm-1": 383, "symmetry": "Ag", "allowed_in": "Raman", "gruneisen_parameter": 1.0, "slope_cm-1_per_GPa": 1.8, "kinetic_energy_and_motion": "Si 95%"}, {"frequency_cm-1": 423, "symmetry": "Eu", "allowed_in": "infrared", "gruneisen_parameter": 1.1, "slope_cm-1_per_GPa": 2.2, "kinetic_energy_and_motion": "O 84%"}, {"frequency_cm-1": 484, "symmetry": "Eg", "allowed_in": "Raman", "gruneisen_parameter": 1.13, "slope_cm-1_per_GPa": 2.6, "kinetic_energy_and_motion": "O 96%; stretches Si–O"}, {"frequency_cm-1": 489, "symmetry": "Ag", "allowed_in": "Raman", "gruneisen_parameter": 0.76, "slope_cm-1_per_GPa": 1.8, "kinetic_energy_and_motion": "O 99%"}, {"frequency_cm-1": 511, "symmetry": "Au", "allowed_in": "infrared", "gruneisen_parameter": 1.01, "slope_cm-1_per_GPa": 2.5, "kinetic_energy_and_motion": "O 92%"}, {"frequency_cm-1": 578, "symmetry": "Eu", "allowed_in": "infrared", "gruneisen_parameter": 1.48, "slope_cm-1_per_GPa": 4.1, "kinetic_energy_and_motion": "O 52%, Si 47%; stretches Si–O"}, {"frequency_cm-1": 600, "symmetry": "Eg", "allowed_in": "Raman", "gruneisen_parameter": 0.83, "slope_cm-1_per_GPa": 2.4, "kinetic_energy_and_motion": "Si 94%; stretches Si–O"}, {"frequency_cm-1": 635, "symmetry": "Eu", "allowed_in": "infrared", "gruneisen_parameter": 1.01, "slope_cm-1_per_GPa": 3.0, "kinetic_energy_and_motion": "O 98%"}, {"frequency_cm-1": 674, "symmetry": "Ag", "allowed_in": "Raman", "gruneisen_parameter": 1.15, "slope_cm-1_per_GPa": 3.7, "kinetic_energy_and_motion": "O 97%; stretches Si–O"}, {"frequency_cm-1": 707, "symmetry": "Au", "allowed_in": "infrared", "gruneisen_parameter": 0.68, "slope_cm-1_per_GPa": 2.3, "kinetic_energy_and_motion": "Si 59%, O 40%; stretches Si–O"}, {"frequency_cm-1": 733, "symmetry": "Au", "allowed_in": "infrared", "gruneisen_parameter": 1.05, "slope_cm-1_per_GPa": 3.6, "kinetic_energy_and_motion": "O 89%; stretches Si–O"}, {"frequency_cm-1": 792, "symmetry": "Eg", "allowed_in": "Raman", "gruneisen_parameter": 1.01, "slope_cm-1_per_GPa": 3.8, "kinetic_energy_and_motion": "O 97%; stretches Si–O"}, {"frequency_cm-1": 794, "symmetry": "Ag", "allowed_in": "Raman", "gruneisen_parameter": 1.0, "slope_cm-1_per_GPa": 3.8, "kinetic_energy_and_motion": "O 99%"}], "bulk_modulus_GPa": 210, "percent_change_of_axes_for_1_percent_of_volume": {"a": 0.26, "c": 0.48}}, "measured": ["Measured: bulk modulus 216 GPa (ilmenite, static compression XRD)."], "ground_state": {"method": "r²SCAN", "program": "dft", "energy_above_hull_meV_per_atom": 115, "magnetic_order": "none"}, "notes_on_the_results": {"notes": ["A separate calculation of its harmonic spectrum, by frozen waves, found no imaginary mode at its own wavevectors.", "The remaining notes are on the crystal's structure and ground state.", "Another structure of this formula, a measured one (COD 2106565) in space group C2/c, lies 88 meV per atom below the crystal."]}, "run_times": {"this_property": ["r²SCAN relaxation in a fixed cell, 5 runs (10 atoms, 448 k-points): from 5 s (1 step) to 10 s (3 steps) on 16 vCPUs (AMD EPYC), summing to 40 s.", "r²SCAN DFPT Γ-point phonons with their ground state, 3 runs (10 atoms, 100 k-points): 10 to 11 s each on 16 vCPUs, summing to 32 s.", "Together these used 19 vCPU-minutes."]}}